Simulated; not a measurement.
{"formula": "CaFe2Br8", "space_group": "C2/m", "property": "Bader charges", "method": {"name": "r²SCAN+U+rVV10 (U = 2.5 eV on Fe), with Bader's analysis of the density", "program": "our DFT code", "known_error": "In our tests on over 100 crystals, our DFT code's and VASP's mean charges of an element differed by 0.01 e in the median, and by about 0.3 e at most, in perchlorates, where our DFT code's match a calculation with all the electrons."}, "notes": ["Sites are numbered by element in the order of the structure's list, and are given only where an element's atoms differ by 0.05 e or more.", "A Bader charge is not an oxidation state: in a salt it's usually smaller, and in an alloy it also counts how the atoms share the space.", "Our own script averages the atoms' charges, and gives any maximum of the density on a bond between two like atoms of a non-metal or metalloid to those atoms.", "The remaining notes are on the crystal's structure and ground state.", "In our tests on five chlorides and bromides, the gap in r²SCAN with a U was up to 1.5 eV too narrow.", "r²SCAN+U+rVV10 can choose the wrong magnetic order, or give one to a crystal that really has none."], "caution": "The crystal's structure or ground state is in some doubt; see the notes after the results.", "values": {"mean_charges_e": {"Ca": 1.57, "Fe": 1.41, "Br": -0.55}, "charges_of_unlike_sites_e": {"Br1": -0.59, "Br2": -0.47, "Br3": -0.57}, "mean_basin_volumes_Å3": {"Ca": 13.8, "Fe": 12.3, "Br": 39.4}}, "structure": {"cell": {"a": 13.808, "b": 7.906, "c": 6.567, "beta": 95.28}, "sites": [["Ca", "2a", 0, 0, 0], ["Fe", "4i", 0.1806, 0, 0.6291], ["Br", "4i", 0.1785, 0, 0.2676], ["Br", "4i", 0.3407, 0, 0.7613], ["Br", "8j", 0.0926, 0.2363, 0.7434]], "relaxed_in": "r²SCAN+U+rVV10 (U = 2.5 eV on Fe)", "starting_structure": "a calculated one from the Alexandria database"}, "ground_state": {"method": "r²SCAN+U+rVV10", "program": "our DFT code", "energy_above_hull_meV_per_atom": 46, "magnetic_order": "antiferromagnetic"}, "notes_on_the_results": {"notes": ["The remaining notes are on the crystal's structure and ground state.", "The crystal's relaxation moved far from the starting structure."]}, "run_times": {"this_property": ["Our DFT code, r²SCAN+U+rVV10 single point with Bader charges (22 atoms, 60 k-points, spin-polarised): 67 s on 16 vCPUs (Intel Xeon)."]}}